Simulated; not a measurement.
{"molecule": "Cr(CO)4(PF3)", "what": "How tetracarbonyl(trifluorophosphine)chromium ionises, takes up an electron and breaks into ions, in the gas", "formula": "C4CrF3O4P", "ligands": {"CO": "carbonyl", "PF3": "trifluorophosphine"}, "about": "Each species is calculated as one molecule in vacuum, in its lowest form found. Molecules are chosen to fill series, and some have never been made.", "series": ["The ions of M(CO)4(PF3), in the gas", "The ions of Cr(CO)4L (L neutral), in the gas", "The ions of Cr(CO)ₙ(PF3), in the gas", "Ions by the loss of CO from M(CO)4(PF3), in the gas", "Ions by the loss of CO from Cr(CO)4L (L neutral), in the gas", "Ions by the loss of PF3 from M(CO)4(PF3), in the gas", "Ions by the loss of L from Cr(CO)4L (L neutral), in the gas", "Ions by the loss of PF3 from Cr(CO)ₙ(PF3), in the gas"], "method": {"program": "PySCF 2.15.1, with density fitting. Our own code converges most of its orbitals, by direct minimisation, moves the atoms, and does some of its sums in a faster order.", "structures": "Relaxed in ωB97X-D3(BJ) and def2-TZVP (def2-SVP on C and H past 12 atoms), with core potentials beyond Kr, and with diffuse s and p functions for an anion. Differences of its forces gave the harmonic vibrations. Hirshfeld's charges and spins rest on spherical, spin-restricted Hartree–Fock atoms in their ground configurations, with fractional fillings.", "search": "A neutral's shapes, conformers and spins were searched with the learned potential OrbMol-v2, and then with DFT. Each ion was relaxed in its likely spins, first in def2-SVP, from the neutral's structure, from forms that the potential proposed and, with up to 8 atoms, from stretched and bent ones. It's the lowest form that any start reached, even if its bonds changed. Other isomers weren't searched for, and may lie lower.", "energies": "Differences of single points on those structures, with all electrons and scalar relativity (X2C), in x2c-TZVPPall with diffuse s, p and d functions (on H, x2c-TZVPall with a diffuse s). Each electronic state is the lowest found in ωB97X-D3(BJ), and the other methods start from it. Open shells are unrestricted, and so is a singlet where that was found to lower it. The main method is ωB97M-V, whose VV10 term is added after convergence, and B2GP-PLYP is a double hybrid. Each species has the spin that is lowest in ωB97M-V, unless all three other functionals put another lower. PBE0, and r²SCAN more so, tend to spread a hole or an extra electron too widely, which makes such ions too stable. An anion counts only if it holds its electron, in ωB97M-V and at its own structure, since the energy of one that doesn't depends on the basis.", "shared_terms": "Every method's value includes the same spin–orbit shift, from two-component X2C with Boettger's screening, in a split-valence basis, with 30% exact and 70% non-collinear Slater exchange, whose spin part is scaled where a transition metal's spin would otherwise change. In tests that scaling itself lowered a state by up to 0.14 eV (2% of an ionisation energy), and which states had it isn't recorded. The shift can also miss much of a degenerate level's lowering, which matters most in small radicals of heavy metals. Adiabatic values and thresholds are for 0 K, with the same unscaled zero-point energies. Vertical ones have none. An affinity is positive where the anion lies below the neutral.", "neutrals_whose_search_was_refined_in_PBE0-D3(BJ)_in_dft": ["Cr(CO)4(PF3)", "CO", "Cr(CO)4", "PF3"]}, "checks_against_measurements": ["On 24 measured vertical ionisation energies of transition metals' compounds (d⁰ and d¹⁰ halides and oxides, metallocenes and two carbonyls), ωB97M-V is off by a mean of 0.22 eV (2.3%), which passes the limit of 5% that was set beforehand, as do its trends. It had no case like this one, so this counts as unchecked.", "On 23 measured adiabatic ionisation energies of transition metals' compounds (small oxides, carbonyls, Cp compounds and three monofluorides), ωB97M-V is off by a mean of 0.22 eV (2.9%), which passes the limit of 5% that was set beforehand, as do its trends. It had no case like this one, so this counts as unchecked.", "On 36 measured adiabatic electron affinities of transition metals' compounds (mostly oxides and carbonyls, with only two halides), ωB97M-V is off by a mean of 0.20 eV (9.8%), which passes the limit of 12% that was set beforehand, as do its trends. It had no case like this one, so this counts as unchecked.", "On 14 measured vertical detachment energies (two thirds of them of metal halides' closed-shell anions), ωB97M-V is off by a mean of 0.13 eV (2.7%), but that is too few to judge. It gave no value for 1 more. Its mean signed error is -2.0%, and its largest is 0.22 eV. Its differences between related molecules are 17% off, and 5 of the 5 that are clearly not zero have the right sign. The other methods' mean errors are PBE0-D3(BJ) 11.1% on 14, r²SCAN-D4 15.0% on 14, B2GP-PLYP-D3(BJ) 5.4% on 14, CCSD(T) 1.2% on 14.", "On 16 measured thresholds of dissociative ionisation (of halomethanes, three hydrides and three carbonyls), ωB97M-V is off by a mean of 0.25 eV (2.1%), which passes the limit of 3% that was set beforehand, as do its trends. It had no case like this one, so this counts as unchecked.", "Vertical affinities and the other thresholds have no check of their own."], "check_of_the_search": "120 of these molecules, of up to 25 atoms, were drawn at random and calculated again from other starts, with twice the search. Of 63 main-group ones, 59 kept their ionisation energies and adiabatic affinity within 0.05 eV (about 0.5% of an ionisation energy), and in 1 a value changed by over 0.2 eV or only one search found the ion. Of 57 with a transition metal, 54 kept their ionisation energies and adiabatic affinity within 0.05 eV (about 0.5% of an ionisation energy), and in none a value changed by over 0.2 eV or only one search found the ion.", "check_in_a_second_code": "Psi4 1.11 repeated ωB97M-V's single points for 56 small molecules drawn at random, from its own first guess and with no search for the electronic state. Of 99 adiabatic ionisation energies and affinities, 88 agree within 0.02 eV (about 0.2% of an ionisation energy, or 1% of an affinity), and 9 differ by over 0.1 eV. In 8 of those Psi4's total energies are the higher, as they would be if it stopped in a higher state. The median difference is 0.3 meV. ", "doubts": ["Some of these results are doubtful; see the notes after them."], "ionisation": {"vertical_ionisation_energy": {"eV": {"ωB97M-V": 8.12, "PBE0-D3(BJ)": 8.37, "r²SCAN-D4": 8.57, "B2GP-PLYP-D3(BJ)": 9.14}, "agreement": "They agree on its sign, and span 1.02 eV (13% of ωB97M-V's).", "of_which_eV": {"spin–orbit": 0.0}}, "adiabatic_ionisation_energy": {"eV": {"ωB97M-V": 7.55, "PBE0-D3(BJ)": 7.98, "r²SCAN-D4": 8.31, "B2GP-PLYP-D3(BJ)": 8.9}, "agreement": "They agree on its sign, and span 1.35 eV (18% of ωB97M-V's).", "of_which_eV": {"zero-point": -0.04, "spin–orbit": 0.0}}, "the_ion's_relaxation_from_the_neutral's_structure_in_ωB97M-V_eV": -0.52, "the_orbital_that_is_emptied_in_ωB97M-V": {"percent_on": {"Cr 3d": 73, "O 2p": 15, "C 2p": 9}, "rms_radius_Å": 1.6, "without_that_electron_it_is_a": "doublet"}}, "attachment": {"vertical_electron_affinity": {"eV": {"ωB97M-V": 1.79, "PBE0-D3(BJ)": 2.04, "r²SCAN-D4": 2.17, "B2GP-PLYP-D3(BJ)": 1.36}, "agreement": "They agree on its sign, and span 0.81 eV (45% of ωB97M-V's).", "of_which_eV": {"spin–orbit": 0.0}}, "adiabatic_electron_affinity": {"eV": {"ωB97M-V": 2.15, "PBE0-D3(BJ)": 2.41, "r²SCAN-D4": 2.57, "B2GP-PLYP-D3(BJ)": 2.36}, "agreement": "They agree on its sign, and span 0.42 eV (20% of ωB97M-V's).", "of_which_eV": {"zero-point": 0.03, "spin–orbit": 0.0}}, "anion's_vertical_detachment_energy": {"eV": {"ωB97M-V": 2.53, "PBE0-D3(BJ)": 2.77, "r²SCAN-D4": 2.85, "B2GP-PLYP-D3(BJ)": 2.73}, "agreement": "They agree on its sign, and span 0.32 eV (13% of ωB97M-V's).", "of_which_eV": {"spin–orbit": 0.0}}, "the_ion's_relaxation_from_the_neutral's_structure_in_ωB97M-V_eV": -0.33, "the_extra_electron's_orbital_in_the_relaxed_anion_in_ωB97M-V": {"percent_on": {"Cr 3d": 36, "C 2p": 36, "O 2p": 17, "Cr 4s": 4, "beyond the free atoms' filled and partly filled shells": 5}, "rms_radius_Å": 1.9, "without_that_electron_it_is_a": "singlet"}}, "breaking": {"a_threshold_is": "The least energy that an electron has to bring, for two parts at rest in their lowest forms. An ion can appear later than that, since no barrier or rate of breaking is calculated, and attachment happens only at the molecule's resonances, which aren't calculated either. A negative threshold means that the step gives out energy. To break a bond into neutrals or an ion pair, an electron usually has to excite the molecule first, which can take several eV more than the energy given. Only the breaks that are listed were calculated, and another, such as one within a ligand or the loss of H2 or HX, may need less.", "breaks": [{"parts": [{"species": "Cr(CO)3(PF3)", "name": "tricarbonyl(trifluorophosphine)chromium", "spins": {"Cr(CO)3(PF3)": "singlet", "Cr(CO)3(PF3)⁺": "sextet", "Cr(CO)3(PF3)⁻": "doublet"}, "in_ωB97M-V_eV": {"adiabatic ionisation energy": 6.3, "adiabatic electron affinity": 1.82}}, {"species": "CO", "name": "carbon monoxide", "spins": {"CO": "singlet", "CO⁺": "doublet"}, "in_ωB97M-V_eV": {"adiabatic ionisation energy": 14.21}, "notes": ["No form of CO⁻ was found that holds its electron and lies less than 1 eV above CO, in ωB97X-D3(BJ) and without zero-point energy."]}], "thresholds": [{"bond dissociation energy at 0 K": "Cr(CO)4(PF3) → Cr(CO)3(PF3) + CO", "eV": {"ωB97M-V": 1.6, "PBE0-D3(BJ)": 1.86, "r²SCAN-D4": 1.96, "B2GP-PLYP-D3(BJ)": 1.93}, "agreement": "They agree on its sign, and span 0.36 eV (22% of ωB97M-V's).", "of_which_eV": {"zero-point": -0.1, "spin–orbit": 0.0}}, {"dissociative ionisation": "e⁻ + Cr(CO)4(PF3) → Cr(CO)3(PF3)⁺ + CO + 2 e⁻", "eV": {"ωB97M-V": 7.91, "PBE0-D3(BJ)": 8.67, "r²SCAN-D4": 9.52, "B2GP-PLYP-D3(BJ)": 9.81}, "agreement": "They agree on its sign, and span 1.90 eV (24% of ωB97M-V's).", "of_which_eV": {"zero-point": -0.23, "spin–orbit": 0.0}, "dissociation_energy_of_Cr(CO)4(PF3)⁺_into_these_in_ωB97M-V_eV": 0.35}, {"dissociative ionisation": "e⁻ + Cr(CO)4(PF3) → Cr(CO)3(PF3) + CO⁺ + 2 e⁻", "eV": {"ωB97M-V": 15.82, "PBE0-D3(BJ)": 15.84, "r²SCAN-D4": 15.79, "B2GP-PLYP-D3(BJ)": 15.96}, "agreement": "They agree on its sign, and span 0.17 eV (1% of ωB97M-V's).", "of_which_eV": {"zero-point": -0.09, "spin–orbit": 0.0}, "dissociation_energy_of_Cr(CO)4(PF3)⁺_into_these_in_ωB97M-V_eV": 8.27}, {"dissociative attachment": "e⁻ + Cr(CO)4(PF3) → Cr(CO)3(PF3)⁻ + CO", "eV": {"ωB97M-V": -0.22, "PBE0-D3(BJ)": -0.2, "r²SCAN-D4": -0.27, "B2GP-PLYP-D3(BJ)": -0.19}, "agreement": "They agree on its sign, and span 0.08 eV (36% of ωB97M-V's).", "of_which_eV": {"zero-point": -0.14, "spin–orbit": 0.0}, "dissociation_energy_of_Cr(CO)4(PF3)⁻_into_these_in_ωB97M-V_eV": 1.93}, {"ion pair": "e⁻ + Cr(CO)4(PF3) → Cr(CO)3(PF3)⁻ + CO⁺ + e⁻", "eV": {"ωB97M-V": 13.99, "PBE0-D3(BJ)": 13.78, "r²SCAN-D4": 13.56, "B2GP-PLYP-D3(BJ)": 13.83}, "agreement": "They agree on its sign, and span 0.43 eV (3% of ωB97M-V's).", "of_which_eV": {"zero-point": -0.13, "spin–orbit": 0.0}}]}, {"parts": [{"species": "Cr(CO)4", "name": "tetracarbonylchromium", "spins": {"Cr(CO)4": "singlet", "Cr(CO)4⁺": "sextet", "Cr(CO)4⁻": "doublet"}, "in_ωB97M-V_eV": {"adiabatic ionisation energy": 6.25, "adiabatic electron affinity": 1.51}}, {"species": "PF3", "name": "phosphorus trifluoride", "spins": {"PF3": "singlet", "PF3⁺": "doublet", "PF3⁻": "doublet"}, "in_ωB97M-V_eV": {"adiabatic ionisation energy": 11.4, "adiabatic electron affinity": -0.36}}], "thresholds": [{"bond dissociation energy at 0 K": "Cr(CO)4(PF3) → Cr(CO)4 + PF3", "eV": {"ωB97M-V": 1.49, "PBE0-D3(BJ)": 1.63, "r²SCAN-D4": 1.65, "B2GP-PLYP-D3(BJ)": 1.77}, "agreement": "They agree on its sign, and span 0.28 eV (19% of ωB97M-V's).", "of_which_eV": {"zero-point": -0.07, "spin–orbit": 0.0}}, {"dissociative ionisation": "e⁻ + Cr(CO)4(PF3) → Cr(CO)4⁺ + PF3 + 2 e⁻", "eV": {"ωB97M-V": 7.75, "PBE0-D3(BJ)": 8.52, "r²SCAN-D4": 9.35, "B2GP-PLYP-D3(BJ)": 9.66}, "agreement": "They agree on its sign, and span 1.91 eV (25% of ωB97M-V's).", "of_which_eV": {"zero-point": -0.22, "spin–orbit": 0.0}, "dissociation_energy_of_Cr(CO)4(PF3)⁺_into_these_in_ωB97M-V_eV": 0.19}, {"dissociative ionisation": "e⁻ + Cr(CO)4(PF3) → Cr(CO)4 + PF3⁺ + 2 e⁻", "eV": {"ωB97M-V": 12.89, "PBE0-D3(BJ)": 12.81, "r²SCAN-D4": 12.67, "B2GP-PLYP-D3(BJ)": 13.02}, "agreement": "They agree on its sign, and span 0.35 eV (3% of ωB97M-V's).", "of_which_eV": {"zero-point": -0.04, "spin–orbit": 0.0}, "dissociation_energy_of_Cr(CO)4(PF3)⁺_into_these_in_ωB97M-V_eV": 5.34}, {"dissociative attachment": "e⁻ + Cr(CO)4(PF3) → Cr(CO)4⁻ + PF3", "eV": {"ωB97M-V": -0.02, "PBE0-D3(BJ)": -0.18, "r²SCAN-D4": -0.36, "B2GP-PLYP-D3(BJ)": 0.04}, "agreement": "They leave its sign open, as one is within 0.05 eV of zero, and span 0.40 eV.", "of_which_eV": {"zero-point": -0.11, "spin–orbit": 0.0}, "dissociation_energy_of_Cr(CO)4(PF3)⁻_into_these_in_ωB97M-V_eV": 2.14}, {"dissociative attachment": "e⁻ + Cr(CO)4(PF3) → Cr(CO)4 + PF3⁻", "eV": {"ωB97M-V": 1.85, "PBE0-D3(BJ)": 1.84, "r²SCAN-D4": 1.82, "B2GP-PLYP-D3(BJ)": 2.11}, "agreement": "They agree on its sign, and span 0.29 eV (16% of ωB97M-V's).", "of_which_eV": {"zero-point": -0.16, "spin–orbit": 0.0}, "dissociation_energy_of_Cr(CO)4(PF3)⁻_into_these_in_ωB97M-V_eV": 4.01}, {"ion pair": "e⁻ + Cr(CO)4(PF3) → Cr(CO)4⁺ + PF3⁻ + e⁻", "eV": {"ωB97M-V": 8.11, "PBE0-D3(BJ)": 8.73, "r²SCAN-D4": 9.52, "B2GP-PLYP-D3(BJ)": 10.01}, "agreement": "They agree on its sign, and span 1.90 eV (23% of ωB97M-V's).", "of_which_eV": {"zero-point": -0.3, "spin–orbit": 0.0}}]}], "notes": ["In ωB97M-V the lowest dissociative ionisation here is e⁻ + Cr(CO)4(PF3) → Cr(CO)4⁺ + PF3 + 2 e⁻, at 7.75 eV. It's the lowest in the other methods too.", "In ωB97M-V the lowest dissociative attachment here is e⁻ + Cr(CO)4(PF3) → Cr(CO)3(PF3)⁻ + CO, at -0.22 eV. Another is lower in r²SCAN-D4."]}, "structures": [{"species": "Cr(CO)4(PF3)", "spin": "singlet", "in_ωB97X-D3(BJ)": {"parts": [{"part": "Cr", "count": 1, "Hirshfeld_charge_e": 0.22}, {"part": "CO", "count": 1, "distances_Å": {"Cr–C": 1.842}, "Hirshfeld_charge_e": -0.11}, {"part": "CO", "count": 3, "distances_Å": {"Cr–C": 1.91}, "Hirshfeld_charge_e": -0.04}, {"part": "PF3", "count": 1, "distances_Å": {"Cr–P": 2.195}, "Hirshfeld_charge_e": 0.01}], "angles_degrees": {"C–Cr–C": [89, 90, 91, 178], "C–Cr–P": [88, 89, 90, 177]}, "zero_point_energy_eV": 1.23, "atoms_Å": "Cr 0.000 0.000 0.000; C -0.292 0.441 -1.765; O -0.469 0.705 -2.869; C -1.554 -1.111 0.010; O -2.492 -1.759 -0.030; C 1.543 1.125 0.058; O 2.454 1.812 0.046; C 1.078 -1.474 -0.570; O 1.707 -2.332 -0.981; F -0.806 3.148 0.113; P -1.251 1.715 0.558; F -1.558 2.044 2.063; F -2.719 1.779 0.021"}}, {"species": "Cr(CO)4(PF3)⁺", "spin": "doublet", "⟨S²⟩_in_ωB97M-V": 0.76, "spins_relaxed": ["doublet", "quartet"], "electronic_energies_of_other_low_spins_over_this_one_eV": {"quartet": {"ωB97M-V": -0.02, "PBE0-D3(BJ)": 0.04, "r²SCAN-D4": 0.27, "B2GP-PLYP-D3(BJ)": 0.45}}, "starts_relaxed": {"by the learned potential": 54, "by DFT": 6}, "in_ωB97X-D3(BJ)": {"parts": [{"part": "Cr", "count": 1, "Hirshfeld_charge_e": 0.35, "Hirshfeld_spin": 0.91}, {"part": "CO", "count": 1, "distances_Å": {"Cr–C": 1.968}, "Hirshfeld_charge_e": 0.12, "Hirshfeld_spin": 0.05}, {"part": "CO", "count": 2, "distances_Å": {"Cr–C": 1.982}, "Hirshfeld_charge_e": 0.1, "Hirshfeld_spin": 0.01}, {"part": "CO", "count": 1, "distances_Å": {"Cr–C": 1.999}, "Hirshfeld_charge_e": 0.12, "Hirshfeld_spin": 0.02}, {"part": "PF3", "count": 1, "distances_Å": {"Cr–P": 2.311}, "Hirshfeld_charge_e": 0.21, "Hirshfeld_spin": 0.01}], "angles_degrees": {"C–Cr–C": [86, 91, 92, 95, 177], "C–Cr–P": [86, 90, 93, 178]}, "zero_point_energy_eV": 1.188, "atoms_Å": "Cr 0.000 0.000 0.000; C -0.678 0.299 -1.823; O -1.068 0.464 -2.868; C -1.437 -1.315 0.364; O -2.259 -2.067 0.541; C 1.461 1.312 -0.258; O 2.274 2.076 -0.425; C 1.090 -1.567 -0.595; O 1.683 -2.453 -0.957; F -0.749 3.213 0.574; P -1.265 1.773 0.773; F -1.571 1.776 2.285; F -2.680 1.899 0.170"}}, {"species": "Cr(CO)4(PF3)⁻", "spin": "doublet", "⟨S²⟩_in_ωB97M-V": 0.76, "spins_relaxed": ["doublet", "quartet"], "starts_relaxed": {"by the learned potential": 22, "by DFT": 4}, "in_ωB97X-D3(BJ)": {"parts": [{"part": "Cr", "count": 1, "Hirshfeld_charge_e": 0.08, "Hirshfeld_spin": 0.41}, {"part": "CO", "count": 4, "distances_Å": {"Cr–C": 1.872}, "Hirshfeld_charge_e": -0.22, "Hirshfeld_spin": 0.15}, {"part": "PF3", "count": 1, "distances_Å": {"Cr–P": 2.079}, "Hirshfeld_charge_e": -0.24, "Hirshfeld_spin": -0.01}], "angles_degrees": {"C–Cr–C": [89, 90, 168, 169], "C–Cr–P": [95, 97]}, "zero_point_energy_eV": 1.196, "atoms_Å": "Cr 0.000 0.000 0.000; C -0.580 0.836 -1.571; O -0.951 1.374 -2.529; C -1.426 -1.210 -0.128; O -2.323 -1.942 -0.185; C 1.597 0.979 -0.082; O 2.573 1.602 -0.110; C 0.760 -1.075 1.340; O 1.215 -1.717 2.189; F -0.668 2.899 1.254; P -0.981 1.329 1.263; F -0.934 1.217 2.860; F -2.569 1.535 1.214"}}], "notes_on_the_results": {"doubts": ["ωB97M-V lies 0.78 eV outside the other functionals' range for e⁻ + Cr(CO)4(PF3) → Cr(CO)4⁺ + PF3 + 2 e⁻ (and over 0.3 eV for the adiabatic ionisation energy and 2 more thresholds), so the main value is unsure. In smaller compounds of transition metals where it did so, CCSD(T) usually lay towards the others.", "The methods disagree on the spin of Cr(CO)4(PF3)⁺: the quartet is lower in ωB97M-V, by up to 0.02 eV. The relaxed Cr(CO)4(PF3)⁺ is taken as the doublet in every method.", "In the reference determinant of B2GP-PLYP-D3(BJ), Cr(CO)4(PF3)⁻ is a mixture of spins (⟨S²⟩ is 0.94, against 0.75 for a pure doublet), which makes B2GP-PLYP-D3(BJ) less sure.", "The methods disagree on the spin of Cr(CO)3(PF3)⁺: the quartet is lower in PBE0-D3(BJ) and r²SCAN-D4, by up to 0.11 eV. The relaxed Cr(CO)3(PF3)⁺ is taken as the sextet in every method.", "The methods disagree on the spin of Cr(CO)4⁺: the quartet is lower in PBE0-D3(BJ) and r²SCAN-D4, by up to 0.15 eV. The relaxed Cr(CO)4⁺ is taken as the sextet in every method.", "In the reference determinant of B2GP-PLYP-D3(BJ), Cr(CO)4⁻ is a mixture of spins (⟨S²⟩ is 0.96, against 0.75 for a pure doublet), which makes B2GP-PLYP-D3(BJ) less sure.", "In the reference determinant of B2GP-PLYP-D3(BJ), Cr(CO)4(PF3)⁻ at the neutral's structure is a mixture of spins (⟨S²⟩ is 1.19, against 0.75 for a pure doublet), which makes B2GP-PLYP-D3(BJ) less sure."]}, "run_times": ["ωB97X-D3(BJ) relaxations of a neutral species, with its vibrations, and its single points in four functionals and with spin–orbit coupling, and its ions at that structure, its Hartree–Fock orbitals and its dipole in small fields, in PySCF (13 atoms): 1,471 s on 16 vCPUs (AMD EPYC).", "search over the ions' shapes, conformers and spins, with the learned potential OrbMol-v2, 4 runs (4 to 13 atoms): 19 to 119 s each on 4 vCPUs (AMD EPYC, Intel Xeon).", "ωB97X-D3(BJ) relaxations of a cation, with its vibrations, and its single points in four functionals and with spin–orbit coupling, in PySCF (13 atoms): 2,078 s on 16 vCPUs (AMD EPYC).", "ωB97X-D3(BJ) relaxations of an anion, with its vibrations, and its single points in four functionals and with spin–orbit coupling, in PySCF (13 atoms): 2,962 s on 16 vCPUs (AMD EPYC).", "search over shapes, conformers and spins, with the learned potential OrbMol-v2 (11 atoms): 49 s on 4 vCPUs (AMD EPYC).", "ωB97X-D3(BJ) relaxations of a neutral species, with its vibrations, and its single points in four functionals and with spin–orbit coupling, and its ions at that structure, its Hartree–Fock orbitals and its dipole in small fields, in PySCF, 2 runs (9 to 11 atoms): 1,621 to 2,741 s each on 8 vCPUs (AMD EPYC).", "ωB97X-D3(BJ) relaxations of a cation, with its vibrations, and its single points in four functionals and with spin–orbit coupling, in PySCF, 2 runs (9 to 11 atoms): 1,890 to 3,279 s each on 8 vCPUs (AMD EPYC).", "ωB97X-D3(BJ) relaxations of an anion, with its vibrations, and its single points in four functionals and with spin–orbit coupling, in PySCF, 2 runs (9 to 11 atoms): 2,830 to 6,288 s each on 8 vCPUs (AMD EPYC).", "ωB97X-D3(BJ) relaxations of a neutral species, with its vibrations, and its single points in four functionals and with spin–orbit coupling, and its ions at that structure, its Hartree–Fock orbitals and its dipole in small fields, in PySCF, 2 runs (2 to 4 atoms): 21 to 63 s each on 4 vCPUs (AMD EPYC).", "ωB97X-D3(BJ) relaxations of a cation, with its vibrations, and its single points in four functionals and with spin–orbit coupling, in PySCF, 2 runs (2 to 4 atoms): 26 to 135 s each on 4 vCPUs (AMD EPYC).", "ωB97X-D3(BJ) relaxations of an anion, in PySCF (2 atoms): 14 s on 4 vCPUs (AMD EPYC).", "ωB97X-D3(BJ) relaxations of an anion, with its vibrations, and its single points in four functionals and with spin–orbit coupling, in PySCF (4 atoms): 226 s on 4 vCPUs (AMD EPYC)."]}